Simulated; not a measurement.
{"formula": "RbSb", "space_group": "P2_12_12_1", "property": "relaxed structure and ground state", "method": {"name": "r²SCAN0", "program": "dft", "in_general": "The crystal is relaxed with density functional theory in a plane-wave PAW code, using r²SCAN0, a hybrid of r²SCAN with a quarter of exact exchange, with spin. DFT starts from a learned potential's guess (PET-MAD or PET-OMat) where that lies near the starting structure, and from the starting structure too where the guess goes far. A few collinear magnetic orders are tried wherever a moment survives, and the relaxation keeps the starting symmetry unless such an order lowers it. All this is at 0 K, for perfectly ordered crystals, without zero-point energy, spin–orbit coupling, a Hubbard U or long-range dispersion forces. Here r²SCAN relaxes each crystal first and searches its magnetic orders. r²SCAN0 then relaxes it again on a coarser k-mesh, and its energy is corrected to the usual mesh by the change that r²SCAN shows between the two. In HSE06, where we tested it, that leaves an error of about 2 meV per atom in an insulator, and up to 20 in a metal. Where both functionals give a crystal no moments and a gap of over 0.15 eV, and r²SCAN shows that the coarser mesh displaces its structure, that is corrected in the same way.", "caveats": ["r²SCAN0 is meant for wide gaps. In our tests, those that it put under 5 eV were 0.8 eV too wide on average."]}, "values": {"volume_Å3_per_atom": 42.83, "density_g_per_cm3": 4.02, "formation_energy_eV_per_atom": -0.613, "band_gap_eV": 1.89, "least_direct_gap_eV": 1.89, "magnetic_order": "none"}, "structure": {"cell": {"a": 7.187, "b": 7.409, "c": 12.872}, "sites": [["Rb", "4a", 0.0946, 0.1019, 0.418], ["Rb", "4a", 0.1717, 0.3422, 0.7863], ["Sb", "4a", 0.0914, 0.5564, 0.5329], ["Sb", "4a", 0.173, 0.1737, 0.118]], "relaxed_in": "r²SCAN0", "starting_structure": "a measured one from the Crystallography Open Database", "before_relaxation": {"space_group": "P2_12_12_1", "cell": {"a": 7.197, "b": 7.315, "c": 12.815}, "sites": [["Rb", "4a", 0.0926, 0.1028, 0.4169], ["Rb", "4a", 0.1744, 0.3443, 0.7866], ["Sb", "4a", 0.0897, 0.5551, 0.5341], ["Sb", "4a", 0.174, 0.1701, 0.1194]]}}, "measured": ["Measured at an unlisted temperature: a = 7.197 Å, b = 7.315 Å and c = 12.815 Å (Zeitschrift für Naturforschung B 34, 1678, 1979; COD 7221396). The relaxed volume is 1.6% larger. In the measured cell, the relaxed fractional coordinates put every atom within 0.04 Å of its measured place."], "notes_on_the_results": {"notes": ["Relaxed RbSb: space group P2_12_12_1, 16 atoms in the primitive cell, 42.83 Å³ per atom, 4.02 g/cm³", "Neighbours: Rb1 has 7 Sb at 3.68 to 4.30 Å and 6 Rb (2 at 4.04 to 4.06 and 4 at 4.67 to 4.76 Å) [1 more Sb at 4.68 Å]. Rb2 has 8 Sb (5 at 3.67 to 3.81 and 3 at 4.34 to 4.53 Å) and 6 Rb at 4.04 to 4.76 Å. Sb1 has 2 Sb at 2.84 and 2.85 Å (116° apart) and 6 Rb at 3.67 to 3.85 Å [1 more Rb at 4.30 Å]. Sb2 has 2 Sb at 2.84 and 2.85 Å (110° apart) and 8 Rb at 3.69 to 4.53 Å [1 more Rb at 4.68 Å].", "Formation energy: −0.613 eV per atom, from bcc Rb (space group Im-3m) and rhombohedral Sb (space group R-3m).", "Magnetism: no moments.", "r²SCAN had relaxed the crystal to 43.42 Å³ per atom.", "Band gap (r²SCAN0): 1.89 eV, direct, at Γ. On this structure r²SCAN's gap is 0.86 eV, and direct. r²SCAN0 is meant for wide gaps. In our tests, those that it put under 5 eV were 0.8 eV too wide on average."]}, "run_times": {"this_calculation": ["r²SCAN single point, 3 runs (16 atoms): from 29 s (18 k-points) to 62 s (64 k-points) on 4 vCPUs (Intel Xeon), summing to 2.3 min.", "r²SCAN relaxation, 2 runs (16 atoms): 11 s (75 k-points, 2 steps) and 15 s (36 k-points, 6 steps) on 16 vCPUs (AMD EPYC).", "r²SCAN0 relaxation (16 atoms, 18 k-points, 5 steps): 90 s on 32 vCPUs (Intel Xeon).", "r²SCAN single point with band energies (16 atoms, 36 k-points, bands at 72 k-points): 19 s on 16 vCPUs (AMD EPYC).", "r²SCAN single point with band energies (16 atoms, 36 k-points, bands at 4 k-points): 35 s on 4 vCPUs (Intel Xeon).", "r²SCAN0 single point (16 atoms, 24 k-points): 25 s on 32 vCPUs (AMD EPYC).", "Together these used 85 vCPU-minutes."]}}